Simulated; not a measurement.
{"material": "amorphous P₂Zr₂O₉ on GaN", "family": "amorphous insulators on GaN and silicon carbide", "design": {"channel": "GaN", "host": "Zr", "guest": "P", "share": 0.5, "nitrogen": 0}, "what": "one periodic stack of amorphous P₂Zr₂O₉ and GaN(0001), with two interfaces", "formula": "Ga120Zr16H18N120O81P16", "method": "Quenched from the melt with the learned potential PET-MAD, and partly relaxed in r²SCAN with the channel's inner planes held. The barriers use this stack's line-up, HSE06 edges for the channel, and dielectric-dependent PBE0 edges for the vibrating glass. The channel is two mirrored halves, whose backs are capped with hydrogen and face each other across a gap.", "check_against_measurements": {"summary": "Barriers for holes were compared with 18 photoemission values from three groups, mostly of simple oxides on GaN. A change of insulator within one group's values was 0.63 eV off, against 1.03 eV for predicting no change, but among the metal oxides alone it was hardly better than predicting no change. Barriers for electrons failed the same check (1.6 eV off, no better than no change), and oxynitrides, the interface's own dipole and the other properties are unchecked.", "properties": {"barrier for holes": {"bar": "missed, with an error in a change of 0.63 eV, where 0.5 was allowed and predicting no change gives 1.03", "least_change_taken_as_resolved": "0.65 eV"}}, "failed": {"barrier for electrons": "an error in a change of 1.63 eV, against a bar of 0.50 and 1.60 for predicting no change"}}, "known_limit": "Against 12 measured cases on GaN and SiC, ten of this method's conduction edges were within about 0.8 eV, as often high as low. MgO's was about 3 eV too low, and that of an oxide of Al and Ti 1.5 eV too high. So a change in the barrier for electrons between insulators was no better than predicting none.", "caveats": ["By our own rule, a cell is partly crystallised if its cations' strongest Bragg peak is over half a perfect crystal's. Glassy ones have 0.15 to 0.4 of it, and some lie between.", "The hybrid's gaps of these glasses can miss those of real films by about 2 eV either way. Silica's is 9.9 eV against a measured 8.9 (Afanas'ev and Stesmans, 2000), and MgO's barriers on GaN are 2.3 eV for holes and 0.1 for electrons, against a measured 1.2 and 2.8 (Supardan and colleagues, 2019)."], "against_photoemission": "This very pair wasn't compared. In the check's ZrO₂ on GaN, the insulator's conduction edge over the channel's valence edge is 0.32 eV below one group's measured value, and the barrier for holes is 0.75 eV above one group's measured value. This design may miss by another amount.", "quench_ps": 13.8, "partly_crystallised": false, "strongest_bragg_peak_of_the_cations": 0.212, "barriers_ev": {"electrons": 3.18, "holes": 1.281}, "r2scan_gap_at_one_k_point_ev": 2.255, "largest_force_left_ev_angstrom": 0.126, "structure_from_learned_potential": {"lattice_angstrom": [[9.567, 5.524, 0.0], [-9.567, 5.524, 0.0], [0.0, 0.0, 45.835]], "sites_fractional": [["Ga", 0.0004, 0.5003, 0.6114], ["Ga", 0.1682, 0.8351, 0.6083], ["Ga", 0.9997, 0.9992, 0.6099], ["Ga", 0.1631, 0.3331, 0.6077], ["Ga", 0.3308, 0.6684, 0.6122], ["Ga", 0.3315, 0.1704, 0.612], ["Ga", 0.501, 0.5037, 0.6126], ["Ga", 0.668, 0.8347, 0.6112], ["Ga", 0.5061, 0.0026, 0.6134], ["Ga", 0.667, 0.3398, 0.6146], ["Ga", 0.8379, 0.6703, 0.6167], ["Ga", 0.8353, 0.17, 0.6121], ["N", 0.1659, 0.6653, 0.597], ["N", 0.3412, 0.0071, 0.599], ["N", 0.1662, 0.1661, 0.5962], ["N", 0.3324, 0.5019, 0.5985], ["N", 0.4994, 0.8338, 0.5984], ["N", 0.4982, 0.335, 0.5986], ["N", 0.6717, 0.67, 0.599], ["N", 0.8349, 0.0038, 0.5977], ["N", 0.6691, 0.1729, 0.5994], ["N", 0.8349, 0.5044, 0.5994], ["N", 0.9967, 0.8326, 0.5975], ["N", 0.9966, 0.3326, 0.5964], ["Ga", 0.1665, 0.6655, 0.5549], ["Ga", 0.3356, 0.002, 0.5557], ["Ga", 0.1669, 0.1659, 0.5544], ["Ga", 0.3344, 0.5011, 0.5555], ["Ga", 0.4999, 0.8336, 0.5557], ["Ga", 0.5001, 0.3336, 0.5561], ["Ga", 0.6686, 0.6673, 0.5563], ["Ga", 0.8336, 0.0009, 0.5553], ["Ga", 0.6671, 0.1683, 0.5563], ["Ga", 0.8332, 0.5012, 0.5566], ["Ga", 0.9977, 0.8319, 0.5553], ["Ga", 0.9985, 0.3329, 0.5545], ["N", 0.0, 0.5, 0.5415], ["N", 0.1667, 0.8333, 0.5415], ["N", 0.0, 0.0, 0.5415], ["N", 0.1667, 0.3333, 0.5415], ["N", 0.3333, 0.6667, 0.5415], ["N", 0.3333, 0.1667, 0.5415], ["N", 0.5, 0.5, 0.5415], ["N", 0.6667, 0.8333, 0.5415], ["N", 0.5, 0.0, 0.5415], ["N", 0.6667, 0.3333, 0.5415], ["N", 0.8333, 0.6667, 0.5415], ["N", 0.8333, 0.1667, 0.5415], ["Ga", 0.0, 0.5, 0.4988], ["Ga", 0.1667, 0.8333, 0.4988], ["Ga", 0.0, 0.0, 0.4988], ["Ga", 0.1667, 0.3333, 0.4988], ["Ga", 0.3333, 0.6667, 0.4988], ["Ga", 0.3333, 0.1667, 0.4988], ["Ga", 0.5, 0.5, 0.4988], ["Ga", 0.6667, 0.8333, 0.4988], ["Ga", 0.5, 0.0, 0.4988], ["Ga", 0.6667, 0.3333, 0.4988], ["Ga", 0.8333, 0.6667, 0.4988], ["Ga", 0.8333, 0.1667, 0.4988], ["N", 0.1667, 0.6667, 0.4849], ["N", 0.3333, 1.0, 0.4849], ["N", 0.1667, 0.1667, 0.4849], ["N", 0.3333, 0.5, 0.4849], ["N", 0.5, 0.8333, 0.4849], ["N", 0.5, 0.3333, 0.4849], ["N", 0.6667, 0.6667, 0.4849], ["N", 0.8333, 1.0, 0.4849], ["N", 0.6667, 0.1667, 0.4849], ["N", 0.8333, 0.5, 0.4849], ["N", 0.0, 0.8333, 0.4849], ["N", 1.0, 0.3333, 0.4849], ["Ga", 0.1667, 0.6667, 0.4422], ["Ga", 0.3333, 1.0, 0.4422], ["Ga", 0.1667, 0.1667, 0.4422], ["Ga", 0.3333, 0.5, 0.4422], ["Ga", 0.5, 0.8333, 0.4422], ["Ga", 0.5, 0.3333, 0.4422], ["Ga", 0.6667, 0.6667, 0.4422], ["Ga", 0.8333, 1.0, 0.4422], ["Ga", 0.6667, 0.1667, 0.4422], ["Ga", 0.8333, 0.5, 0.4422], ["Ga", 0.0, 0.8333, 0.4422], ["Ga", 1.0, 0.3333, 0.4422], ["N", 0.0, 0.5, 0.4282], ["N", 0.1667, 0.8333, 0.4282], ["N", 0.0, 0.0, 0.4282], ["N", 0.1667, 0.3333, 0.4282], ["N", 0.3333, 0.6667, 0.4282], ["N", 0.3333, 0.1667, 0.4282], ["N", 0.5, 0.5, 0.4282], ["N", 0.6667, 0.8333, 0.4282], ["N", 0.5, 0.0, 0.4282], ["N", 0.6667, 0.3333, 0.4282], ["N", 0.8333, 0.6667, 0.4282], ["N", 0.8333, 0.1667, 0.4282], ["Ga", 0.0, 0.5, 0.3855], ["Ga", 0.1667, 0.8333, 0.3855], ["Ga", 0.0, 0.0, 0.3855], ["Ga", 0.1667, 0.3333, 0.3855], ["Ga", 0.3333, 0.6667, 0.3855], ["Ga", 0.3333, 0.1667, 0.3855], ["Ga", 0.5, 0.5, 0.3855], ["Ga", 0.6667, 0.8333, 0.3855], ["Ga", 0.5, 0.0, 0.3855], ["Ga", 0.6667, 0.3333, 0.3855], ["Ga", 0.8333, 0.6667, 0.3855], ["Ga", 0.8333, 0.1667, 0.3855], ["N", 0.1667, 0.6667, 0.3715], ["N", 0.3333, 1.0, 0.3715], ["N", 0.1667, 0.1667, 0.3715], ["N", 0.3333, 0.5, 0.3715], ["N", 0.5, 0.8333, 0.3715], ["N", 0.5, 0.3333, 0.3715], ["N", 0.6667, 0.6667, 0.3715], ["N", 0.8333, 1.0, 0.3715], ["N", 0.6667, 0.1667, 0.3715], ["N", 0.8333, 0.5, 0.3715], ["N", 0.0, 0.8333, 0.3715], ["N", 1.0, 0.3333, 0.3715], ["H", 0.3333, 1.0, 0.3493], ["H", 0.1667, 0.1667, 0.3493], ["H", 0.3333, 0.5, 0.3493], ["H", 0.5, 0.8333, 0.3493], ["H", 0.6667, 0.6667, 0.3493], ["H", 0.6667, 0.1667, 0.3493], ["H", 0.8333, 0.5, 0.3493], ["H", 0.0, 0.8333, 0.3493], ["H", 1.0, 0.3333, 0.3493], ["Ga", 0.9997, 0.5069, 0.0], ["Ga", 0.1708, 0.8321, 0.0019], ["Ga", 0.0026, 0.9991, 0.9993], ["Ga", 0.1702, 0.3372, 0.9996], ["Ga", 0.3263, 0.6581, 0.003], ["Ga", 0.3316, 0.1655, 0.0024], ["Ga", 0.4989, 0.4927, 0.001], ["Ga", 0.6584, 0.8279, 0.9997], ["Ga", 0.5033, 0.9984, 0.9999], ["Ga", 0.6623, 0.3291, 0.0024], ["Ga", 0.8303, 0.6647, 0.0015], ["Ga", 0.842, 0.172, 0.9966], ["N", 0.1622, 0.6663, 0.0164], ["N", 0.3377, 0.0007, 0.0142], ["N", 0.165, 0.1664, 0.0145], ["N", 0.3363, 0.4955, 0.0152], ["N", 0.4939, 0.8288, 0.0147], ["N", 0.498, 0.3291, 0.0166], ["N", 0.6632, 0.665, 0.0137], ["N", 0.8316, 0.9984, 0.011], ["N", 0.6727, 0.1649, 0.0128], ["N", 0.8295, 0.4967, 0.0145], ["N", 0.0003, 0.8309, 0.014], ["N", 0.0019, 0.3392, 0.0127], ["Ga", 0.1656, 0.6664, 0.0579], ["Ga", 0.3345, 0.0002, 0.0569], ["Ga", 0.1664, 0.1668, 0.0567], ["Ga", 0.3336, 0.4985, 0.0572], ["Ga", 0.4992, 0.8329, 0.0569], ["Ga", 0.4997, 0.3331, 0.0579], ["Ga", 0.6658, 0.6663, 0.0566], ["Ga", 0.8333, 0.0003, 0.0554], ["Ga", 0.6682, 0.1662, 0.0561], ["Ga", 0.8333, 0.4996, 0.057], ["Ga", 0.0002, 0.8332, 0.0566], ["Ga", 0.0002, 0.3342, 0.0559], ["N", 0.0, 0.5, 0.0706], ["N", 0.1667, 0.8333, 0.0706], ["N", 0.0, 0.0, 0.0706], ["N", 0.1667, 0.3333, 0.0706], ["N", 0.3333, 0.6667, 0.0706], ["N", 0.3333, 0.1667, 0.0706], ["N", 0.5, 0.5, 0.0706], ["N", 0.6667, 0.8333, 0.0706], ["N", 0.5, 0.0, 0.0706], ["N", 0.6667, 0.3333, 0.0706], ["N", 0.8333, 0.6667, 0.0706], ["N", 0.8333, 0.1667, 0.0706], ["Ga", 0.0, 0.5, 0.1133], ["Ga", 0.1667, 0.8333, 0.1133], ["Ga", 0.0, 0.0, 0.1133], ["Ga", 0.1667, 0.3333, 0.1133], ["Ga", 0.3333, 0.6667, 0.1133], ["Ga", 0.3333, 0.1667, 0.1133], ["Ga", 0.5, 0.5, 0.1133], ["Ga", 0.6667, 0.8333, 0.1133], ["Ga", 0.5, 0.0, 0.1133], ["Ga", 0.6667, 0.3333, 0.1133], ["Ga", 0.8333, 0.6667, 0.1133], ["Ga", 0.8333, 0.1667, 0.1133], ["N", 0.1667, 0.6667, 0.1273], ["N", 0.3333, 1.0, 0.1273], ["N", 0.1667, 0.1667, 0.1273], ["N", 0.3333, 0.5, 0.1273], ["N", 0.5, 0.8333, 0.1273], ["N", 0.5, 0.3333, 0.1273], ["N", 0.6667, 0.6667, 0.1273], ["N", 0.8333, 1.0, 0.1273], ["N", 0.6667, 0.1667, 0.1273], ["N", 0.8333, 0.5, 0.1273], ["N", 0.0, 0.8333, 0.1273], ["N", 1.0, 0.3333, 0.1273], ["Ga", 0.1667, 0.6667, 0.17], ["Ga", 0.3333, 1.0, 0.17], ["Ga", 0.1667, 0.1667, 0.17], ["Ga", 0.3333, 0.5, 0.17], ["Ga", 0.5, 0.8333, 0.17], ["Ga", 0.5, 0.3333, 0.17], ["Ga", 0.6667, 0.6667, 0.17], ["Ga", 0.8333, 1.0, 0.17], ["Ga", 0.6667, 0.1667, 0.17], ["Ga", 0.8333, 0.5, 0.17], ["Ga", 0.0, 0.8333, 0.17], ["Ga", 1.0, 0.3333, 0.17], ["N", 0.0, 0.5, 0.184], ["N", 0.1667, 0.8333, 0.184], ["N", 0.0, 0.0, 0.184], ["N", 0.1667, 0.3333, 0.184], ["N", 0.3333, 0.6667, 0.184], ["N", 0.3333, 0.1667, 0.184], ["N", 0.5, 0.5, 0.184], ["N", 0.6667, 0.8333, 0.184], ["N", 0.5, 0.0, 0.184], ["N", 0.6667, 0.3333, 0.184], ["N", 0.8333, 0.6667, 0.184], ["N", 0.8333, 0.1667, 0.184], ["Ga", 0.0, 0.5, 0.2267], ["Ga", 0.1667, 0.8333, 0.2267], ["Ga", 0.0, 0.0, 0.2267], ["Ga", 0.1667, 0.3333, 0.2267], ["Ga", 0.3333, 0.6667, 0.2267], ["Ga", 0.3333, 0.1667, 0.2267], ["Ga", 0.5, 0.5, 0.2267], ["Ga", 0.6667, 0.8333, 0.2267], ["Ga", 0.5, 0.0, 0.2267], ["Ga", 0.6667, 0.3333, 0.2267], ["Ga", 0.8333, 0.6667, 0.2267], ["Ga", 0.8333, 0.1667, 0.2267], ["N", 0.1667, 0.6667, 0.2406], ["N", 0.3333, 1.0, 0.2406], ["N", 0.1667, 0.1667, 0.2406], ["N", 0.3333, 0.5, 0.2406], ["N", 0.5, 0.8333, 0.2406], ["N", 0.5, 0.3333, 0.2406], ["N", 0.6667, 0.6667, 0.2406], ["N", 0.8333, 1.0, 0.2406], ["N", 0.6667, 0.1667, 0.2406], ["N", 0.8333, 0.5, 0.2406], ["N", 0.0, 0.8333, 0.2406], ["N", 1.0, 0.3333, 0.2406], ["H", 0.3333, 1.0, 0.2629], ["H", 0.1667, 0.1667, 0.2629], ["H", 0.3333, 0.5, 0.2629], ["H", 0.5, 0.8333, 0.2629], ["H", 0.6667, 0.6667, 0.2629], ["H", 0.6667, 0.1667, 0.2629], ["H", 0.8333, 0.5, 0.2629], ["H", 0.0, 0.8333, 0.2629], ["H", 1.0, 0.3333, 0.2629], ["O", 0.2121, 0.5018, 0.691], ["Zr", 0.1447, 0.2732, 0.7716], ["O", 0.1333, 0.1955, 0.6936], ["Zr", 0.2929, 0.172, 0.717], ["O", 0.4732, 0.3466, 0.7052], ["P", 0.283, 0.6608, 0.6839], ["O", 0.2987, 0.7092, 0.8487], ["O", 0.6056, 0.64, 0.7128], ["O", 0.037, 0.9898, 0.9607], ["O", 0.5753, 0.4368, 0.8329], ["O", 0.8223, 0.1476, 0.6551], ["O", 0.3642, 0.1144, 0.7559], ["Zr", 0.5969, 0.0991, 0.7819], ["O", 0.0235, 0.3304, 0.7369], ["O", 0.1624, 0.8395, 0.6466], ["O", 0.6137, 0.9876, 0.8634], ["Zr", 0.1775, 0.643, 0.9361], ["Zr", 0.582, 0.827, 0.7287], ["O", 0.7889, 0.9276, 0.874], ["O", 0.691, 0.9889, 0.6973], ["O", 0.0699, 0.4263, 0.9275], ["O", 0.2753, 0.4578, 0.793], ["O", 0.3501, 0.1677, 0.961], ["O", 0.5618, 0.2623, 0.7946], ["O", 0.4871, 0.657, 0.8144], ["O", 0.5584, 0.0101, 0.6532], ["O", 0.6115, 0.5002, 0.7802], ["O", 0.999, 0.3722, 0.7884], ["P", 0.635, 0.4148, 0.8038], ["O", 0.7862, 0.3689, 0.8659], ["O", 0.3268, 0.6857, 0.6519], ["O", 0.9344, 0.498, 0.7525], ["O", 0.1299, 0.0725, 0.7507], ["O", 0.7914, 0.4929, 0.9187], ["O", 0.0529, 0.6308, 0.8387], ["P", 0.1518, 0.6156, 0.8604], ["O", 0.7466, 0.1926, 0.8187], ["O", 0.7767, 0.2415, 0.7569], ["O", 0.1166, 0.2823, 0.6474], ["O", 0.4526, 0.9764, 0.81], ["O", 0.3032, 0.3419, 0.7434], ["P", 0.4858, 0.3074, 0.9504], ["O", 0.9392, 0.1071, 0.7755], ["O", 0.4598, 0.6391, 0.7597], ["O", 0.24, 0.58, 0.9689], ["O", 0.5173, 0.5323, 0.6515], ["O", 0.4746, 0.4326, 0.9623], ["Zr", 0.1278, 0.2784, 0.8721], ["O", 0.9446, 0.6732, 0.7169], ["Zr", 0.0668, 0.8028, 0.6821], ["Zr", 0.8963, 0.3862, 0.8317], ["Zr", 0.0146, 0.3592, 0.6823], ["O", 0.6929, 0.977, 0.7931], ["O", 0.2098, 0.8348, 0.9616], ["O", 0.0087, 0.4582, 0.6496], ["O", 0.1495, 0.2941, 0.9604], ["O", 0.2633, 0.0238, 0.9013], ["O", 0.2882, 0.1919, 0.6522], ["P", 0.5382, 0.8703, 0.9424], ["O", 0.9757, 0.5638, 0.9598], ["O", 0.8911, 0.4273, 0.7013], ["O", 0.8497, 0.9112, 0.8103], ["O", 0.5961, 0.7933, 0.9606], ["P", 0.0348, 0.2832, 0.9397], ["O", 0.1821, 0.9223, 0.7879], ["O", 0.1473, 0.6542, 0.8922], ["O", 0.0263, 0.0215, 0.6514], ["O", 0.541, 0.9529, 0.7495], ["O", 0.6573, 0.3715, 0.653], ["P", 0.6868, 0.0038, 0.6646], ["O", 0.1767, 0.7037, 0.6925], ["P", 0.8176, 0.9589, 0.7811], ["O", 0.2337, 0.1738, 0.7964], ["O", 0.8926, 0.2083, 0.9563], ["P", 0.6422, 0.8929, 0.8831], ["P", 0.143, 0.1672, 0.6612], ["O", 0.5446, 0.9913, 0.9602], ["Zr", 0.6278, 0.3825, 0.8815], ["O", 0.3226, 0.4319, 0.8687], ["P", 0.9286, 0.3522, 0.7586], ["Zr", 0.5214, 0.4867, 0.7402], ["Zr", 0.2689, 0.8349, 0.8165], ["P", 0.8683, 0.5188, 0.7233], ["O", 0.9955, 0.7405, 0.925], ["O", 0.4469, 0.1953, 0.8665], ["O", 0.1949, 0.9848, 0.6993], ["Zr", 0.5011, 0.5729, 0.8542], ["O", 0.7918, 0.4665, 0.8083], ["O", 0.969, 0.2084, 0.8439], ["O", 0.5345, 0.7397, 0.8805], ["O", 0.3952, 0.7773, 0.9297], ["O", 0.7993, 0.6439, 0.9616], ["O", 0.0941, 0.4545, 0.8592], ["P", 0.2946, 0.082, 0.8693], ["Zr", 0.6424, 0.5102, 0.6767], ["O", 0.7132, 0.4675, 0.7257], ["O", 0.1935, 0.1406, 0.8652], ["Zr", 0.7857, 0.0414, 0.8351], ["O", 0.7648, 0.8675, 0.7543], ["O", 0.2525, 0.9575, 0.8494], ["Zr", 0.147, 0.9418, 0.9366], ["O", 0.8468, 0.6761, 0.6578], ["O", 0.6445, 0.9403, 0.9162], ["O", 0.4929, 0.307, 0.918], ["O", 0.6145, 0.3062, 0.9634], ["O", 0.0364, 0.2016, 0.9123], ["P", 0.3803, 0.6159, 0.7893], ["O", 0.692, 0.8796, 0.6506], ["P", 0.2284, 0.0646, 0.7744], ["O", 0.4125, 0.7388, 0.7027], ["O", 0.6315, 0.5583, 0.8808], ["O", 0.3029, 0.6978, 0.7894], ["P", 0.8794, 0.6043, 0.9398]]}, "structure_after_r2scan": {"lattice_angstrom": [[9.567, 5.524, 0.0], [-9.567, 5.524, 0.0], [0.0, 0.0, 45.835]], "sites_fractional": [["Ga", 0.0008, 0.4999, 0.6116], ["Ga", 0.1679, 0.8339, 0.6085], ["Ga", 0.0003, 0.9993, 0.6099], ["Ga", 0.1638, 0.3329, 0.6081], ["Ga", 0.3314, 0.6682, 0.6123], ["Ga", 0.3326, 0.1709, 0.6119], ["Ga", 0.5018, 0.5038, 0.6125], ["Ga", 0.6683, 0.8344, 0.6111], ["Ga", 0.5067, 0.0023, 0.6135], ["Ga", 0.6676, 0.3396, 0.6144], ["Ga", 0.8387, 0.6702, 0.6165], ["Ga", 0.8355, 0.1694, 0.6121], ["N", 0.1666, 0.6647, 0.597], ["N", 0.341, 0.0063, 0.5994], ["N", 0.1669, 0.1664, 0.5963], ["N", 0.3327, 0.5017, 0.5986], ["N", 0.4996, 0.8336, 0.5984], ["N", 0.4988, 0.3351, 0.5985], ["N", 0.6723, 0.6702, 0.5988], ["N", 0.8355, 0.0037, 0.5977], ["N", 0.6696, 0.1722, 0.5993], ["N", 0.8358, 0.5043, 0.5992], ["N", 0.9976, 0.8333, 0.5974], ["N", 0.9973, 0.332, 0.5967], ["Ga", 0.1664, 0.6654, 0.555], ["Ga", 0.3357, 0.0019, 0.5559], ["Ga", 0.1669, 0.1661, 0.5545], ["Ga", 0.3343, 0.5011, 0.5556], ["Ga", 0.4998, 0.8335, 0.5558], ["Ga", 0.5003, 0.3337, 0.556], ["Ga", 0.6687, 0.6673, 0.5563], ["Ga", 0.8337, 0.0009, 0.5553], ["Ga", 0.6671, 0.1682, 0.5564], ["Ga", 0.8334, 0.5012, 0.5566], ["Ga", 0.9977, 0.832, 0.5554], ["Ga", 0.9986, 0.3329, 0.5547], ["N", 0.0, 0.5, 0.5415], ["N", 0.1667, 0.8333, 0.5415], ["N", 0.0, 0.0, 0.5415], ["N", 0.1667, 0.3333, 0.5415], ["N", 0.3333, 0.6667, 0.5415], ["N", 0.3333, 0.1667, 0.5415], ["N", 0.5, 0.5, 0.5415], ["N", 0.6667, 0.8333, 0.5415], ["N", 0.5, 0.0, 0.5415], ["N", 0.6667, 0.3333, 0.5415], ["N", 0.8333, 0.6667, 0.5415], ["N", 0.8333, 0.1667, 0.5415], ["Ga", 0.0, 0.5, 0.4988], ["Ga", 0.1667, 0.8333, 0.4988], ["Ga", 0.0, 0.0, 0.4988], ["Ga", 0.1667, 0.3333, 0.4988], ["Ga", 0.3333, 0.6667, 0.4988], ["Ga", 0.3333, 0.1667, 0.4988], ["Ga", 0.5, 0.5, 0.4988], ["Ga", 0.6667, 0.8333, 0.4988], ["Ga", 0.5, 0.0, 0.4988], ["Ga", 0.6667, 0.3333, 0.4988], ["Ga", 0.8333, 0.6667, 0.4988], ["Ga", 0.8333, 0.1667, 0.4988], ["N", 0.1667, 0.6667, 0.4849], ["N", 0.3333, 1.0, 0.4849], ["N", 0.1667, 0.1667, 0.4849], ["N", 0.3333, 0.5, 0.4849], ["N", 0.5, 0.8333, 0.4849], ["N", 0.5, 0.3333, 0.4849], ["N", 0.6667, 0.6667, 0.4849], ["N", 0.8333, 1.0, 0.4849], ["N", 0.6667, 0.1667, 0.4849], ["N", 0.8333, 0.5, 0.4849], ["N", 0.0, 0.8333, 0.4849], ["N", 1.0, 0.3333, 0.4849], ["Ga", 0.1667, 0.6667, 0.4422], ["Ga", 0.3333, 1.0, 0.4422], ["Ga", 0.1667, 0.1667, 0.4422], ["Ga", 0.3333, 0.5, 0.4422], ["Ga", 0.5, 0.8333, 0.4422], ["Ga", 0.5, 0.3333, 0.4422], ["Ga", 0.6667, 0.6667, 0.4422], ["Ga", 0.8333, 1.0, 0.4422], ["Ga", 0.6667, 0.1667, 0.4422], ["Ga", 0.8333, 0.5, 0.4422], ["Ga", 0.0, 0.8333, 0.4422], ["Ga", 1.0, 0.3333, 0.4422], ["N", 0.0, 0.5, 0.4282], ["N", 0.1667, 0.8333, 0.4282], ["N", 0.0, 0.0, 0.4282], ["N", 0.1667, 0.3333, 0.4282], ["N", 0.3333, 0.6667, 0.4282], ["N", 0.3333, 0.1667, 0.4282], ["N", 0.5, 0.5, 0.4282], ["N", 0.6667, 0.8333, 0.4282], ["N", 0.5, 0.0, 0.4282], ["N", 0.6667, 0.3333, 0.4282], ["N", 0.8333, 0.6667, 0.4282], ["N", 0.8333, 0.1667, 0.4282], ["Ga", 0.0, 0.5, 0.3855], ["Ga", 0.1667, 0.8333, 0.3855], ["Ga", 0.0, 0.0, 0.3855], ["Ga", 0.1667, 0.3333, 0.3855], ["Ga", 0.3333, 0.6667, 0.3855], ["Ga", 0.3333, 0.1667, 0.3855], ["Ga", 0.5, 0.5, 0.3855], ["Ga", 0.6667, 0.8333, 0.3855], ["Ga", 0.5, 0.0, 0.3855], ["Ga", 0.6667, 0.3333, 0.3855], ["Ga", 0.8333, 0.6667, 0.3855], ["Ga", 0.8333, 0.1667, 0.3855], ["N", 0.1667, 0.6667, 0.3715], ["N", 0.3333, 1.0, 0.3715], ["N", 0.1667, 0.1667, 0.3715], ["N", 0.3333, 0.5, 0.3715], ["N", 0.5, 0.8333, 0.3715], ["N", 0.5, 0.3333, 0.3715], ["N", 0.6667, 0.6667, 0.3715], ["N", 0.8333, 1.0, 0.3715], ["N", 0.6667, 0.1667, 0.3715], ["N", 0.8333, 0.5, 0.3715], ["N", 0.0, 0.8333, 0.3715], ["N", 1.0, 0.3333, 0.3715], ["H", 0.3333, 1.0, 0.3493], ["H", 0.1667, 0.1667, 0.3493], ["H", 0.3333, 0.5, 0.3493], ["H", 0.5, 0.8333, 0.3493], ["H", 0.6667, 0.6667, 0.3493], ["H", 0.6667, 0.1667, 0.3493], ["H", 0.8333, 0.5, 0.3493], ["H", 0.0, 0.8333, 0.3493], ["H", 1.0, 0.3333, 0.3493], ["Ga", 0.9989, 0.5068, 0.9998], ["Ga", 0.1705, 0.8317, 0.0011], ["Ga", 0.0019, 0.9985, 0.9989], ["Ga", 0.1696, 0.3366, 0.9996], ["Ga", 0.3263, 0.6578, 0.0027], ["Ga", 0.3309, 0.1648, 0.002], ["Ga", 0.4982, 0.4919, 0.0004], ["Ga", 0.658, 0.8281, 0.9992], ["Ga", 0.5033, 0.9987, 0.9997], ["Ga", 0.6616, 0.3283, 0.0021], ["Ga", 0.8296, 0.6642, 0.0012], ["Ga", 0.8423, 0.1725, 0.9964], ["N", 0.1623, 0.6662, 0.016], ["N", 0.3373, 0.0002, 0.0139], ["N", 0.1646, 0.1657, 0.0144], ["N", 0.3361, 0.4951, 0.0151], ["N", 0.494, 0.829, 0.0145], ["N", 0.4975, 0.3286, 0.0165], ["N", 0.6625, 0.6649, 0.0133], ["N", 0.8312, 0.9985, 0.0109], ["N", 0.6728, 0.1648, 0.0128], ["N", 0.8288, 0.4964, 0.0144], ["N", 0.0001, 0.8303, 0.0137], ["N", 0.002, 0.3393, 0.0127], ["Ga", 0.1655, 0.6665, 0.0576], ["Ga", 0.3343, 0.0001, 0.0567], ["Ga", 0.1664, 0.1668, 0.0566], ["Ga", 0.3337, 0.4985, 0.057], ["Ga", 0.4992, 0.8329, 0.0568], ["Ga", 0.4995, 0.333, 0.0578], ["Ga", 0.6655, 0.6663, 0.0564], ["Ga", 0.8332, 0.0003, 0.0553], ["Ga", 0.6682, 0.1662, 0.056], ["Ga", 0.8331, 0.4995, 0.0568], ["Ga", 0.0003, 0.8332, 0.0564], ["Ga", 0.0002, 0.3344, 0.0559], ["N", 0.0, 0.5, 0.0706], ["N", 0.1667, 0.8333, 0.0706], ["N", 0.0, 0.0, 0.0706], ["N", 0.1667, 0.3333, 0.0706], ["N", 0.3333, 0.6667, 0.0706], ["N", 0.3333, 0.1667, 0.0706], ["N", 0.5, 0.5, 0.0706], ["N", 0.6667, 0.8333, 0.0706], ["N", 0.5, 0.0, 0.0706], ["N", 0.6667, 0.3333, 0.0706], ["N", 0.8333, 0.6667, 0.0706], ["N", 0.8333, 0.1667, 0.0706], ["Ga", 0.0, 0.5, 0.1133], ["Ga", 0.1667, 0.8333, 0.1133], ["Ga", 0.0, 0.0, 0.1133], ["Ga", 0.1667, 0.3333, 0.1133], ["Ga", 0.3333, 0.6667, 0.1133], ["Ga", 0.3333, 0.1667, 0.1133], ["Ga", 0.5, 0.5, 0.1133], ["Ga", 0.6667, 0.8333, 0.1133], ["Ga", 0.5, 0.0, 0.1133], ["Ga", 0.6667, 0.3333, 0.1133], ["Ga", 0.8333, 0.6667, 0.1133], ["Ga", 0.8333, 0.1667, 0.1133], ["N", 0.1667, 0.6667, 0.1273], ["N", 0.3333, 1.0, 0.1273], ["N", 0.1667, 0.1667, 0.1273], ["N", 0.3333, 0.5, 0.1273], ["N", 0.5, 0.8333, 0.1273], ["N", 0.5, 0.3333, 0.1273], ["N", 0.6667, 0.6667, 0.1273], ["N", 0.8333, 1.0, 0.1273], ["N", 0.6667, 0.1667, 0.1273], ["N", 0.8333, 0.5, 0.1273], ["N", 0.0, 0.8333, 0.1273], ["N", 1.0, 0.3333, 0.1273], ["Ga", 0.1667, 0.6667, 0.17], ["Ga", 0.3333, 1.0, 0.17], ["Ga", 0.1667, 0.1667, 0.17], ["Ga", 0.3333, 0.5, 0.17], ["Ga", 0.5, 0.8333, 0.17], ["Ga", 0.5, 0.3333, 0.17], ["Ga", 0.6667, 0.6667, 0.17], ["Ga", 0.8333, 1.0, 0.17], ["Ga", 0.6667, 0.1667, 0.17], ["Ga", 0.8333, 0.5, 0.17], ["Ga", 0.0, 0.8333, 0.17], ["Ga", 1.0, 0.3333, 0.17], ["N", 0.0, 0.5, 0.184], ["N", 0.1667, 0.8333, 0.184], ["N", 0.0, 0.0, 0.184], ["N", 0.1667, 0.3333, 0.184], ["N", 0.3333, 0.6667, 0.184], ["N", 0.3333, 0.1667, 0.184], ["N", 0.5, 0.5, 0.184], ["N", 0.6667, 0.8333, 0.184], ["N", 0.5, 0.0, 0.184], ["N", 0.6667, 0.3333, 0.184], ["N", 0.8333, 0.6667, 0.184], ["N", 0.8333, 0.1667, 0.184], ["Ga", 0.0, 0.5, 0.2267], ["Ga", 0.1667, 0.8333, 0.2267], ["Ga", 0.0, 0.0, 0.2267], ["Ga", 0.1667, 0.3333, 0.2267], ["Ga", 0.3333, 0.6667, 0.2267], ["Ga", 0.3333, 0.1667, 0.2267], ["Ga", 0.5, 0.5, 0.2267], ["Ga", 0.6667, 0.8333, 0.2267], ["Ga", 0.5, 0.0, 0.2267], ["Ga", 0.6667, 0.3333, 0.2267], ["Ga", 0.8333, 0.6667, 0.2267], ["Ga", 0.8333, 0.1667, 0.2267], ["N", 0.1667, 0.6667, 0.2406], ["N", 0.3333, 1.0, 0.2406], ["N", 0.1667, 0.1667, 0.2406], ["N", 0.3333, 0.5, 0.2406], ["N", 0.5, 0.8333, 0.2406], ["N", 0.5, 0.3333, 0.2406], ["N", 0.6667, 0.6667, 0.2406], ["N", 0.8333, 1.0, 0.2406], ["N", 0.6667, 0.1667, 0.2406], ["N", 0.8333, 0.5, 0.2406], ["N", 0.0, 0.8333, 0.2406], ["N", 1.0, 0.3333, 0.2406], ["H", 0.3333, 1.0, 0.2629], ["H", 0.1667, 0.1667, 0.2629], ["H", 0.3333, 0.5, 0.2629], ["H", 0.5, 0.8333, 0.2629], ["H", 0.6667, 0.6667, 0.2629], ["H", 0.6667, 0.1667, 0.2629], ["H", 0.8333, 0.5, 0.2629], ["H", 0.0, 0.8333, 0.2629], ["H", 1.0, 0.3333, 0.2629], ["O", 0.2105, 0.4989, 0.6908], ["Zr", 0.1533, 0.2714, 0.7711], ["O", 0.1375, 0.1921, 0.6938], ["Zr", 0.3025, 0.171, 0.7159], ["O", 0.4808, 0.3474, 0.7047], ["P", 0.2846, 0.6584, 0.6842], ["O", 0.3016, 0.7122, 0.849], ["O", 0.6128, 0.6362, 0.713], ["O", 0.0329, 0.9876, 0.9603], ["O", 0.578, 0.4346, 0.8332], ["O", 0.8228, 0.1459, 0.655], ["O", 0.3718, 0.1101, 0.7547], ["Zr", 0.5974, 0.1033, 0.7809], ["O", 0.0296, 0.3288, 0.7373], ["O", 0.1527, 0.8275, 0.6466], ["O", 0.6093, 0.9818, 0.8622], ["Zr", 0.1789, 0.6427, 0.9357], ["Zr", 0.5837, 0.8269, 0.7293], ["O", 0.7926, 0.9346, 0.8744], ["O", 0.6921, 0.9879, 0.6973], ["O", 0.0738, 0.426, 0.9264], ["O", 0.2808, 0.456, 0.7924], ["O", 0.3477, 0.1656, 0.9607], ["O", 0.5672, 0.2703, 0.7926], ["O", 0.49, 0.6556, 0.8148], ["O", 0.5588, 0.009, 0.6532], ["O", 0.6203, 0.5116, 0.7814], ["O", 0.0026, 0.3705, 0.789], ["P", 0.641, 0.42, 0.8039], ["O", 0.7883, 0.3676, 0.8662], ["O", 0.324, 0.6836, 0.6519], ["O", 0.9438, 0.498, 0.7524], ["O", 0.1387, 0.0716, 0.7494], ["O", 0.7899, 0.4878, 0.9189], ["O", 0.0559, 0.6315, 0.8384], ["P", 0.1543, 0.6183, 0.8604], ["O", 0.7449, 0.1942, 0.8187], ["O", 0.783, 0.2411, 0.7568], ["O", 0.1181, 0.2816, 0.6478], ["O", 0.4545, 0.9774, 0.8089], ["O", 0.3118, 0.3401, 0.743], ["P", 0.4842, 0.3043, 0.9502], ["O", 0.9482, 0.1049, 0.7756], ["O", 0.4654, 0.6393, 0.7598], ["O", 0.2437, 0.5816, 0.9683], ["O", 0.5182, 0.5311, 0.6514], ["O", 0.4746, 0.4308, 0.9618], ["Zr", 0.1282, 0.2811, 0.8722], ["O", 0.9377, 0.6633, 0.7162], ["Zr", 0.0677, 0.7991, 0.683], ["Zr", 0.8988, 0.3857, 0.8321], ["Zr", 0.0129, 0.3554, 0.6821], ["O", 0.6999, 0.9867, 0.7918], ["O", 0.2052, 0.8337, 0.9608], ["O", 0.0064, 0.4557, 0.6499], ["O", 0.1513, 0.2957, 0.9604], ["O", 0.2526, 0.0207, 0.8998], ["O", 0.2894, 0.1907, 0.652], ["P", 0.5379, 0.873, 0.9419], ["O", 0.9761, 0.5616, 0.9594], ["O", 0.8865, 0.4186, 0.7018], ["O", 0.8454, 0.9098, 0.8106], ["O", 0.5977, 0.7973, 0.96], ["P", 0.037, 0.2833, 0.9394], ["O", 0.1856, 0.9182, 0.7861], ["O", 0.1471, 0.6575, 0.8921], ["O", 0.0277, 0.0217, 0.6512], ["O", 0.5413, 0.9531, 0.7489], ["O", 0.6584, 0.3705, 0.6528], ["P", 0.6871, 0.0025, 0.6646], ["O", 0.1825, 0.7055, 0.6937], ["P", 0.8206, 0.9606, 0.7811], ["O", 0.2435, 0.1714, 0.7952], ["O", 0.8949, 0.2114, 0.956], ["P", 0.6438, 0.8943, 0.8828], ["P", 0.1448, 0.166, 0.6614], ["O", 0.542, 0.9922, 0.9599], ["Zr", 0.6266, 0.3773, 0.8815], ["O", 0.3248, 0.4317, 0.8689], ["P", 0.935, 0.3507, 0.759], ["Zr", 0.5301, 0.486, 0.7409], ["Zr", 0.2713, 0.8346, 0.8158], ["P", 0.8668, 0.5107, 0.7242], ["O", 0.9902, 0.7374, 0.9245], ["O", 0.4419, 0.1933, 0.8659], ["O", 0.2015, 0.9834, 0.6982], ["Zr", 0.5046, 0.5713, 0.8546], ["O", 0.7969, 0.4692, 0.8086], ["O", 0.9678, 0.2122, 0.8441], ["O", 0.5408, 0.7396, 0.881], ["O", 0.3954, 0.779, 0.9289], ["O", 0.7971, 0.639, 0.9615], ["O", 0.0982, 0.4577, 0.8595], ["P", 0.289, 0.0813, 0.868], ["Zr", 0.6452, 0.5117, 0.6763], ["O", 0.7132, 0.4575, 0.7288], ["O", 0.1898, 0.1419, 0.8633], ["Zr", 0.7855, 0.0441, 0.8347], ["O", 0.7673, 0.8687, 0.7543], ["O", 0.2491, 0.9583, 0.8478], ["Zr", 0.1405, 0.9393, 0.9357], ["O", 0.8445, 0.6737, 0.6574], ["O", 0.6429, 0.9453, 0.9156], ["O", 0.4904, 0.3019, 0.9178], ["O", 0.6122, 0.3022, 0.9633], ["O", 0.0383, 0.1993, 0.9125], ["P", 0.3851, 0.6146, 0.7895], ["O", 0.6916, 0.8785, 0.6504], ["P", 0.2358, 0.062, 0.7731], ["O", 0.4173, 0.7332, 0.7021], ["O", 0.6319, 0.5532, 0.8817], ["O", 0.3072, 0.696, 0.7894], ["P", 0.8778, 0.6007, 0.9397]]}, "definitions": "The barrier for holes is the channel's valence edge less the insulator's, and that for electrons is the insulator's conduction edge less the channel's. By our own rule, the glass's valence edge passes over one filled level for every 20 anions, which in oxides usually puts it 0.2 to 0.7 eV under the highest, and with nitrogen can put it further. Its conduction edge passes over up to as many empty levels that are spread over fewer than ten atoms.", "run_times": ["r²SCAN and HSE06 on the channel's crystal (4 atoms): 11 s on 16 vCPUs (Intel Xeon).", "melt, quench and vibrations of the glass with PET-MAD, 6 runs (104 atoms): 822 to 900 s each on 4 vCPUs (Intel Xeon).", "r²SCAN relaxation of the glass in the DFT code, 6 runs (104 atoms): 122 to 902 s each on 16 vCPUs (AMD EPYC, Intel Xeon).", "levels of the glass in the DFT code, once with HSE06 and twice with dielectric-dependent PBE0, 6 runs (104 atoms): 188 to 591 s each on 16 vCPUs (AMD EPYC, Intel Xeon).", "melt and quench of the insulator on the channel with PET-MAD, 10 runs (281 atoms): 663 to 1,721 s each on 16 vCPUs (AMD EPYC, Intel Xeon).", "r²SCAN relaxation of the stack in the DFT code, 10 runs (371 atoms): 342 to 824 s each on 16 vCPUs (AMD EPYC, Intel Xeon)."]}